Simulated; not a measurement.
{"formula": "CeNiSn", "space_group": "P6_3/mmc", "property": "relaxed structure and formation energy", "method": {"name": "r²SCAN", "program": "dft", "known_error": "On alloys and other crystals with few anions or none in our tests, it missed measured formation enthalpies by 0.05 eV per atom and volumes by 1.5% on average. Its competing phases and elements may have used any of our builds. Put on one zero, their energies agreed within 0.13 meV per atom in nine of ten, but about one magnetic run in fifty ended in another state."}, "notes": ["A learned potential took the relaxation's first steps, and DFT finished it. No distortion of lower symmetry was looked for, except any that an order of spins or orbitals brings, so the crystal may be unstable against one.", "The values with spin–orbit coupling rest on a further run, with no atom moved and the spins started along c. All the others leave it out.", "The hull is built from a list of measured and predicted phases of these elements, in the same method. Most of those were relaxed by a learned potential and then loosely by DFT, which in a few left the potential's cell as it was.", "In our tests the cohesive energies of 22 transition metals missed by 0.4 eV per atom on average, and a compound carries its elements' errors in proportion.", "The states at the Fermi level are averaged over about 0.1 eV.", "The formation energy is relative to fcc Ce, ferromagnetic fcc Ni and grey Sn.", "A real form can lie above another if it is made at high pressure or temperature. DFT can also misrank two forms, as r²SCAN puts rutile above anatase, and hcp Co above bcc.", "r²SCAN leaves the 4f electron of trivalent Ce at the Fermi level, which can make an insulator a metal. A partly filled 4f shell has several states in r²SCAN, and a calculation can end in one that is up to 0.1 eV per atom above the lowest. r²SCAN puts grey tin, the reference for Sn, about 0.1 eV per atom too far below white tin, the metal (against the real difference in Mehl et al., arXiv:2010.07168). So a metal's formation energy can be about 0.1 eV too high for each Sn atom, as our fit to measured intermetallics also finds, with a wide scatter. That changes its energy above the hull only where elemental Sn is a competing phase.", "r²SCAN can give a metal moments that are too large, or that the real one lacks, and can choose the wrong order.", "The moment on Ce is the spin alone, without the orbital moment, which opposes the spin and is usually larger."], "structure": {"cell": {"a": 4.525, "c": 7.622}, "sites": [["Ce", "2a", 0, 0, 0], ["Ni", "2c", "1/3", "2/3", 0.25], ["Sn", "2d", "1/3", "2/3", 0.75]], "relaxed_in": "r²SCAN", "before_relaxation": {"source": "a calculated one from the Materials Project", "space_group": "P6_3/mmc", "cell": {"a": 4.457, "c": 7.763}, "sites": [["Ce", "2a", 0, 0, 0], ["Ni", "2c", "1/3", "2/3", 0.25], ["Sn", "2d", "1/3", "2/3", 0.75]]}}, "values": {"formation_energy_eV_per_atom": -0.573, "energy_above_hull_meV_per_atom": 80, "cohesive_energy_eV_per_atom": 4.53, "band_gap_eV": 0.0, "states_at_fermi_level_per_eV_per_atom": 1.12, "unenhanced_sommerfeld_coefficient_mJ_per_K2_per_mol_of_atoms": 2.65, "density_g_per_cm3": 7.8, "volume_Å3_per_atom": 22.52, "magnetic_order": "antiferromagnetic", "kind_of_order_is_decided_in_this_method": true, "net_moment_μB_per_formula_unit": 0.0, "formation_energy_with_spin_orbit_eV_per_atom": -0.575, "band_gap_with_spin_orbit_eV": 0.0, "states_at_fermi_level_with_spin_orbit_per_eV_per_atom": 1.19, "dimensions_of_bonding": 3, "is_polar": false, "nearest_neighbours_Å": {"Ni–Sn": 2.61, "Ce–Ni": 3.23}, "neighbours": {"Ce": "6 Ni at 3.23 Å, 6 Sn at 3.23 Å and 2 Ce at 3.81 Å", "Ni": "3 Sn at 2.61 Å and 6 Ce at 3.23 Å", "Sn": "3 Ni at 2.61 Å and 6 Ce at 3.23 Å"}, "lowest_mixture_of_other_formulas": [{"formula": "Ce4Ni2Sn5", "space_group": "C2/m", "share_of_atoms": 0.638, "formation_energy_eV_per_atom": -0.701, "structure_is_by_analogy": true}, {"formula": "CeNi5", "space_group": "P6/mmm", "share_of_atoms": 0.261, "formation_energy_eV_per_atom": -0.299, "structure_is_from": "the Materials Project"}, {"formula": "Ce4Sn3", "space_group": "I-43d", "share_of_atoms": 0.101, "formation_energy_eV_per_atom": -0.813, "structure_is_by_analogy": true}], "energy_above_that_mixture_meV_per_atom": 35}, "measured": ["Measured on CeNiSn (Pnma): Sommerfeld coefficient 13.3 mJ/(K² mol of atoms) (roughly, below 1 K, from the heat capacity).", "Measured on CeNiSn (Pnma): Sommerfeld coefficient 19 mJ/(K²·mol of atoms) (single crystal, zero field, C/T extrapolated linearly to 0 K from 0.3-0.8 K, pseudogap state, specific heat).", "Measured on CeNiSn (Pnma): volume 21.77 Å³/atom (diffraction)."], "notes_on_the_results": {"notes": ["The crystal lies 80 meV per atom above another structure of this formula, one built by analogy with a form of ThNiSn, in space group F-43m. That structure has a formation energy of −0.653 eV per atom and 22.3 Å³ per atom, and is listed with 3 atoms in its primitive cell. On its own mesh of k-points, that structure's gap is 0.4 eV in r²SCAN (a full calculation, which looks between those k-points, may find it up to 1 eV narrower, or closed).", "The relaxed crystal is itself among the listed phases, one from the Materials Project, and the Materials Project or the COD lists a sample in its space group."]}, "run_times": {"relaxation_and_ground_state": ["The learned potential PET-OMat, first guess at the structure, which DFT may not use (6 atoms): 9 s on 4 vCPUs (AMD EPYC).", "r²SCAN single point, 10 runs: from 8 s (6 atoms, 75 k-points, spin-polarised) to 41 s (12 atoms, 243 k-points, spin-polarised, light settings) on 4 vCPUs (AMD EPYC), summing to 3.0 min.", "r²SCAN single point, 4 runs (12 atoms, spin-polarised): from 16 s (250 k-points, light settings) to 28 s (504 k-points) on 16 vCPUs (AMD EPYC), summing to 84 s.", "r²SCAN relaxation (6 atoms, 405 k-points, spin-polarised, 5 steps): 13 s on 16 vCPUs (AMD EPYC).", "r²SCAN single point with band energies (12 atoms, 504 k-points, bands at 141 k-points, spin-polarised): 53 s on 16 vCPUs (AMD EPYC).", "r²SCAN single point with density of states (12 atoms, 72 k-points, 576-point k-mesh for the density of states, spin-polarised): 27 s on 16 vCPUs (AMD EPYC).", "r²SCAN+SOC single point with density of states (12 atoms, 72 k-points, 576-point k-mesh for the density of states): 83 s on 16 vCPUs (AMD EPYC).", "Together these used 82 vCPU-minutes."]}}